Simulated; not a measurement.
{"property": "core-level binding energies and their shifts (XPS)", "surface": "α-cristobalite SiO₂(101) with 4.9 single silanols per nm²", "species": "SiH3(NEt2) ((diethylamino)silane), adsorbed whole. No atom of it is within bonding distance of the surface. It accepts 1 hydrogen bond.", "structure_from": "r²SCAN+rVV10 in our DFT code relaxed it, after a search with a learned potential. It's the lowest structure found in which the adsorbate stays whole, and its reactions, which may lead lower, weren't searched for. In that functional it lies at -0.84 eV from the clean slab and the free adsorbate.", "series": ["Core levels after adsorption of the monoaminosilanes on α-cristobalite SiO₂(101) with 4.9 single silanols per nm², changing the amino group", "Core levels after adsorption of SiH3(NEt2) on hydroxylated crystalline oxides, changing the oxide", "Core levels after adsorption of SiH3(NEt2) on hydroxylated SiO₂, changing its form and face", "Core levels after adsorption of SiH3(NEt2) on the metals, nitrides and oxides that meet in selective deposition, changing the surface"], "slab": "The slab was cut from the bulk crystal, with two sheets of tetrahedra. Its lowest layers are held at the bulk's places, and their cut bonds are capped with H. Its top was annealed with the learned potential PET-MAD-S 1.6, and r²SCAN+rVV10 then chose among several forms. Here its cell has 64 O, 33 Si, 29 H, 4 C and N in all, on 1.63 nm², which makes 0.61 of the added species per nm².", "definition": "A binding energy is the energy that takes one electron out of that atom's core shell, with the other electrons relaxed and the nuclei held, as in the main line of an X-ray photoelectron spectrum (XPS). It counts from the clean face's vacuum level, with the substrate's own lines held where they are on the clean face, as spectra are aligned in practice. A measured spectrum counts from the sample's Fermi level, and so lies several eV lower, so it's the distances between the lines here, the substrate's included, that compare with one. A shift is this line less the other, so that a positive one is a higher binding energy. Its initial-state part is the change in the depth of the shell's Kohn–Sham level without a hole, and its final-state part is the rest, which is negative where the hole is better screened. Satellites, multiplets and vibrations are left out.", "method": "Plane-wave PAW DFT in VASP 6.6.1, in r²SCAN, HSE06 and PBEsol, all on that one structure, with a cutoff of 450 eV, real-space projectors, Gaussian smearing of 0.05 eV, the Γ point, and the Coulomb kernel cut off across the vacuum. The PAW files are O, Si_GW, H, C and N_GW. Each energy is the difference of two self-consistent total energies, with and without the hole (ΔSCF). The hole is spherical and has no spin, and the rest of the core is frozen. The runs have no spin. The electron leaves the slab. Our own classical correction turns the thin slab, with a hole in every cell, into a thick solid with one hole. It treats the hole as a charge in a layered dielectric (after Komsa and Pasquarello, Phys. Rev. Lett. 110, 095505, 2013), whose permittivity is the slab's own answer to a field in r²SCAN. With a hole the bands' fillings are held, with few or no empty bands, so VASP's warnings of too few bands and of their order are expected. The energy is minimised until a step gains under 3 meV, or for at most 16 steps (twice, if those still gain over 30), in PBEsol from the ground state's orbitals, and then in each other functional from the last one's. That aims at the state which grows out of the ground state, though where the hole pulls an empty level down, electrons can drift into it. Charges are Bader's, from critic2, and count the hole's own. They're only a rough guide to a shift, since a hole makes its atom's basin swell, and the border between two atoms of one element moves easily. So a species' gain of Bader electrons overstates what the hole draws from the slab, most of all where its atom is bonded to the surface. A bond here is a distance within about 0.4 Å of the sum of two covalent radii.", "scale": "The calculation gives only differences, so each functional is made to match one measured line of each element, which no shift depends on: Si 2p3/2 at 107.1 eV in SiH4 gas (our estimate from the 107.3 eV that Ozaki et al., 2016 give for Si 2p, which we take for the doublet's centre); N 1s at 405.52 eV in NH3 gas (as given by Jana and Herbert, 2023); C 1s at 290.84 eV in CH4 gas (as given by Wang and Chong, 2025); O 1s at 539.9 eV in H2O gas (as given by Ozaki et al., 2016).", "known_errors": "Our lab check was on OH, water and small molecules on oxides, half of them on TiO₂. r²SCAN missed 14 measured shifts between two lines of one element in one sample by 0.30 eV on average, or 11% of their mean size (HSE06 by 0.31 eV and PBEsol by 0.29 eV), and by 1.1 at most, and had the right sign in 14 of the 14 of 0.2 eV or more. It missed 4 distances between lines of unlike elements by 0.34 eV on average, or 0.16% (HSE06 by 0.26 eV and PBEsol by 0.53 eV), and by 0.5 at most. That met our own marks. It had no case like this one, with such a species on this sort of substrate, so these values' errors may be larger. On the molecules by which we chose the PAW files, r²SCAN's shifts differed on average from those of all-electron PySCF, whose whole core relaxes, by 0.18 eV for Si (7%; 6 molecules; 0.11 eV in the final-state part alone), 0.04 eV for N (1%; 8 molecules; 0.02 eV in the final-state part alone), 0.05 eV for C (1%; 10 molecules; 0.03 eV in the final-state part alone) and 0.03 eV for O (2%; 8 molecules; 0.05 eV in the final-state part alone). In tests on a few insulators and semiconductors, a line moved by 0.03 eV on average and 0.16 at most with the holes twice as far apart, at the same coverage (21 holes, in PBEsol); by 0.03 eV on average and 0.10 at most with a thicker slab (9 holes, in PBEsol); by 0.01 eV on average and 0.08 at most with a finer k-mesh (15 holes, in PBEsol); by 0.03 eV on average and 0.13 at most with a cutoff of 600 eV and exact projectors (9 holes, in r²SCAN). Between our thin slabs of one compound, the distance of the substrate's own lines from each other varies by up to about 0.4 eV (0.7 in SrTiO₃). No shift of a surface species from a free molecule was checked against measurements, and such a one also has the error of the face's vacuum level. The lines are for this coverage, and include the field of the species in the other cells. In three PBEsol tests outside metals, a quarter of the coverage moved a line by 0.14 to 0.37 eV, or 14 to 27% of the species' change to the vacuum level. A line also depends on its structure: bonds 0.02 Å shorter moved one molecule's Hf 4f by 0.22 eV.", "substrate": {"about": "Its own lines are of a hole on one atom near the clean slab's middle, which is only 4 Å under its outermost atoms, moved by their initial-state shifts to the mean of that element's atoms there.", "binding_energy_eV": {"Si 2p3/2": {"r²SCAN": 108.64, "HSE06": 108.69, "PBEsol": 108.4}, "O 1s": {"r²SCAN": 537.97, "HSE06": 537.95, "PBEsol": 537.94}}, "electronic_permittivity_in_the_slab's_middle_in_r²SCAN": 2.2, "change_of_the_vacuum_level_from_the_clean_face's_in_r²SCAN_eV": -0.4}, "lines": [{"line": "Si 2p3/2", "atom": "Si1", "which_is": "Si in SiH3(NEt2) (which has no bond to the surface), bonded to 3 H and N", "atoms_like_it_with_itself": 1, "bond_lengths_ang": {"H": [1.48, 1.48, 1.49], "N": [1.75]}, "height_over_the_clean_face's_outermost_heavy_atom_ang": 2.4, "binding_energy_eV": {"r²SCAN": 106.82, "HSE06": 106.85, "PBEsol": 106.76}, "shifts": [{"from": "the substrate's own line", "eV": {"r²SCAN": -1.82, "HSE06": -1.84, "PBEsol": -1.64}, "initial-state_part_in_r²SCAN_eV": -1.59, "final-state_part_in_r²SCAN_eV": -0.23}, {"from": "free SiH3(NEt2)'s Si bonded to 3 H and N", "eV": {"r²SCAN": 0.28, "HSE06": 0.28, "PBEsol": 0.24}, "initial-state_part_in_r²SCAN_eV": 0.9, "final-state_part_in_r²SCAN_eV": -0.62}], "in_r²SCAN": {"bader_charge_without_and_with_the_hole_e": [2.71, 2.05], "species'_gain_of_bader_electrons_with_the_hole": 0.06, "correction_for_the_hole's_images_already_included_eV": 2.29}}, {"line": "N 1s", "atom": "N2", "which_is": "N in SiH3(NEt2) (which has no bond to the surface), bonded to 2 C and Si", "atoms_like_it_with_itself": 1, "bond_lengths_ang": {"C": [1.48, 1.48], "Si": [1.75]}, "hydrogen_bonds": ["accepted from O, 1.67 Å from the H"], "height_over_the_clean_face's_outermost_heavy_atom_ang": 1.7, "binding_energy_eV": {"r²SCAN": 404.4, "HSE06": 404.46, "PBEsol": 404.55}, "shifts": [{"from": "free SiH3(NEt2)'s N bonded to 2 C and Si", "eV": {"r²SCAN": 0.44, "HSE06": 0.47, "PBEsol": 0.42}, "initial-state_part_in_r²SCAN_eV": 1.21, "final-state_part_in_r²SCAN_eV": -0.77}], "in_r²SCAN": {"bader_charge_without_and_with_the_hole_e": [-1.52, -1.33], "species'_gain_of_bader_electrons_with_the_hole": 0.1, "correction_for_the_hole's_images_already_included_eV": 2.25}}, {"line": "C 1s", "atom": "C3", "which_is": "C in SiH3(NEt2) (which has no bond to the surface), bonded to 2 H, N and C", "atoms_like_it_with_itself": 2, "bond_lengths_ang": {"H": [1.09, 1.09], "N": [1.48], "C": [1.52]}, "height_over_the_clean_face's_outermost_heavy_atom_ang": 1.2, "binding_energy_eV": {"r²SCAN": 291.15, "HSE06": 291.18, "PBEsol": 291.13}, "shifts": [{"from": "free SiH3(NEt2)'s C bonded to 2 H, N and C", "eV": {"r²SCAN": -0.24, "HSE06": -0.23, "PBEsol": -0.29}, "initial-state_part_in_r²SCAN_eV": 0.54, "final-state_part_in_r²SCAN_eV": -0.78}], "in_r²SCAN": {"bader_charge_without_and_with_the_hole_e": [0.37, -0.73], "species'_gain_of_bader_electrons_with_the_hole": 0.07, "range_of_the_like_atoms'_initial-state_shifts_from_this_one_eV": [0.0, 0.28], "correction_for_the_hole's_images_already_included_eV": 2.22}}, {"line": "C 1s", "atom": "C4", "which_is": "C in SiH3(NEt2) (which has no bond to the surface), bonded to 3 H and C", "atoms_like_it_with_itself": 2, "bond_lengths_ang": {"H": [1.09, 1.09, 1.09], "C": [1.52]}, "height_over_the_clean_face's_outermost_heavy_atom_ang": 2.2, "binding_energy_eV": {"r²SCAN": 290.38, "HSE06": 290.39, "PBEsol": 290.36}, "shifts": [{"from": "free SiH3(NEt2)'s C bonded to 3 H and C", "eV": {"r²SCAN": -0.1, "HSE06": -0.11, "PBEsol": -0.15}, "initial-state_part_in_r²SCAN_eV": 0.53, "final-state_part_in_r²SCAN_eV": -0.63}], "in_r²SCAN": {"bader_charge_without_and_with_the_hole_e": [0.0, -1.08], "species'_gain_of_bader_electrons_with_the_hole": 0.06, "range_of_the_like_atoms'_initial-state_shifts_from_this_one_eV": [0.0, 0.09], "correction_for_the_hole's_images_already_included_eV": 2.28}}], "agreement_of_the_functionals": {"shifts_whose_sign_they_agree_on": 5, "shifts_whose_sign_they_disagree_on": 0, "their_mean_span": "0.08 eV, or 14% of the shifts' mean size"}, "clean_face's_top_atoms'_binding_energies_in_r²SCAN_eV": ["Si bonded to 4 O, 1.4 Å deep: 108.74", "Si bonded to 4 O, 1.8 Å deep: 108.64", "Si bonded to 4 O, 2.3 Å deep: 108.73", "Si bonded to 4 O, 2.9 Å deep: 108.63"], "structure": {"about": "In Å, with z along the outward normal. The atoms with lines are numbered, and the rest of the species and the slab's nearest atoms follow.", "cell_ang": [[12.857, 0.0, 0.0], [-2.052, 12.692, 0.0], [0.0, 0.0, 22.0]], "atoms": ["Si1 0.00 0.00 0.00", "N2 -1.51 0.64 -0.62", "C3 -2.45 -0.35 -1.19", "C4 -3.22 -1.17 -0.17", "H 0.95 1.14 0.06", "H 0.46 -1.03 -0.95", "H -0.11 -0.57 1.37", "C -2.14 1.68 0.22", "C -3.21 2.47 -0.53", "H -3.83 -1.92 -0.69", "H -3.89 -0.55 0.43", "H -2.55 -1.71 0.51", "H -1.86 -1.02 -1.83", "H -3.15 0.17 -1.85", "H -1.35 2.36 0.53", "H -2.57 1.25 1.13", "H -4.09 1.86 -0.76", "H -3.55 3.31 0.08", "H -2.82 2.86 -1.47", "H -0.94 1.52 -1.91", "O -1.07 -2.44 -3.69", "O -4.77 0.77 -3.68", "H -3.26 5.18 -2.37", "H 2.18 1.88 -2.04", "O -0.58 2.04 -2.71", "H -0.62 4.47 -2.25", "H -6.16 -1.92 -2.30", "O -2.27 0.90 -4.50", "O -3.60 3.10 -4.24", "O -4.17 5.20 -2.69", "O -2.69 -4.13 -2.34", "O 3.06 -1.23 -2.62", "O -6.29 -0.97 -2.33", "Si -2.34 -3.43 -3.77", "H -5.01 -4.33 -2.35", "Si -3.74 1.55 -4.66", "O 0.07 -0.07 -4.20", "O -0.99 5.36 -2.36", "O -3.65 -2.56 -4.13", "O 2.99 2.36 -2.23", "Si -0.03 -1.63 -4.63", "Si -0.75 1.32 -4.15", "Si -6.04 -0.23 -3.76"]}, "run_times": ["the ground state of a slab in VASP, in PBEsol and then r²SCAN and then HSE06, with its answer to a field (131 atoms): 3,651 s on 16 vCPUs (AMD EPYC).", "a core hole of a slab in VASP, in PBEsol and then r²SCAN and then HSE06, 4 runs (131 atoms): 571 to 1,060 s each on 16 vCPUs (AMD EPYC)."]}